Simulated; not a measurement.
{"title": "SiH₄(g) → SiH₃* + H*, at two neighbouring atoms of a step's edge (bare Si and bare Si) on otherwise H-covered Si(001)-2×1 with unrebonded SB steps", "sort": "dissociative adsorption", "process": "epitaxy on Si from the vapour, or its doping, pretreatment or contamination", "equation": "SiH₄(g) → SiH₃* + H*", "surface": "H-covered Si(001)-2×1 with unrebonded SB steps: a strip of the top layer, three dimers long, that repeats every eight surface spacings. The steps cross its dimer rows, and each atom of their edges keeps a dangling bond. Each dangling bond bears H, except at the reacting site. The site is two neighbouring atoms of a step's edge (Si and Si), which are bare. What it costs to uncover a site isn't counted. In the equation, * marks a group on the surface.", "molecules": ["silane"], "series": [{"series": "dissociative adsorption, as the face changes (reaction: SiH₄(g) → SiH₃* + H*; crystal: Si; cover of the other sites: H)", "what_changes": "the face", "here": "(001)-2×1 with unrebonded SB steps, at two neighbouring atoms of a step's edge (bare Si and bare Si)"}, {"series": "dissociative adsorption, as the reaction changes (crystal: Si; face: (001)-2×1 with unrebonded SB steps; cover of the other sites: H; at two neighbouring atoms of a step's edge (bare Si and bare Si))", "what_changes": "the reaction", "here": "SiH₄(g) → SiH₃* + H*"}], "method": {"slab": "The slab has 7 atomic layers, and was built at the bulk's r²SCAN+rVV10 lattice constants. Its lowest two layers are held, as is the underside's ending of H. The top's reconstruction and cover were chosen, and weren't tested against others. For this record DFT relaxed all but the 128 held atoms of the slab's 302 (Si₂₀₄H₉₈), in a periodic cell of 15.37 by 30.75 Å at 90° (4.73 nm²) that is 25 Å high.", "dft": "Plane-wave PAW DFT in our DFT code, with a cutoff of 510 eV (around which the plane waves fade out), the single k-point (0.25, 0.25), Gaussian smearing of 0.02 eV and a dipole correction. Each gas is one molecule in a box, at the same cutoff. Structures were converged on r²SCAN+rVV10's own forces, to 0.03 eV/Å unless a doubt says otherwise, by our optimiser, in which a learned potential only chooses the next point. Each energy is then a single point with a search for lower electronic states, magnetic ones included. The values in HSE06-D3(BJ), rev-vdW-DF2 and RPBE are such single points on r²SCAN+rVV10's structures, and not those methods' own minima or saddles. RPBE has no dispersion term, so can put a state that dispersion binds, as it does a large adsorbed molecule, far too high.", "search": "Paths were searched with the potential PET-MAD (PET-MAD-S 1.6, learned from r²SCAN without spin), with D3(BJ) added. From 2 choices of reacting atoms it relaxed 96 poses with the bonds half made, tried to climb from 3 of them to saddles, and drove the bonds from 10 other starts, and found 10 paths, repeats included. DFT puts this surface lowest with parallel spins on its two bare atoms, but the potential knows no spin and searched on the closed shell's structure, so a radical's route could have been missed. One of the lowest paths was then tried in DFT. Each saddle has a negative curvature in DFT, and was followed down on both sides. A lower path, or another reaction altogether, may exist. Any barrier between the gas and the path's start wasn't searched for in DFT.", "zero_point_terms": "They are harmonic, from the vibrations of 14 atoms at and around the reacting bonds, with all the others held. Each is for r²SCAN+rVV10's own states, and needn't suit a method whose value is between others.", "warnings": "The optimiser's points go through the program's interface for dynamics, which can warn of a trajectory's energy whenever the search jumps to an unrelated structure. A real change of electronic state at a given structure shows against its single point, and is then listed as a doubt."}, "known_errors": ["This sort of step missed our check against measurements. Against 3 measured activation energies of hydrides' and HCl's sticking on Si(001) and Ge(001), with zero-point terms added and the lowest of our mechanisms for each, r²SCAN+rVV10 was off by 0.33 eV on average (98% of their mean size), and too low in each. On the same structures the error was 0.26 eV (77%) in HSE06-D3(BJ), 0.21 eV (62%) in rev-vdW-DF2, 0.19 eV (57%) in RPBE. An apparent activation energy of sticking is only a rough measure of the saddle's energy from the gas.", "In 94 random steps of this kind, a second search with two to four times the tries found a path more than 0.1 eV lower, or one with no barrier, in 6, where barriers averaged 1.0 eV. Six slower ones hadn't ended, and neither search can find a mechanism that wasn't among its routes.", "On our structures, mostly of non-metals, VASP's single points repeated 133 of r²SCAN+rVV10's barriers to 0.008 eV on average (1% of their mean size), and 159 reaction energies to 0.012 eV (1%). A finer k-mesh moved such values by under 0.01 eV on average (under 1%), and by 0.17 eV at most.", "Energies are electronic ones, extrapolated to no smearing, with no zero-point, thermal or entropy terms and no spin–orbit coupling. They hold for this slab and coverage, and the slab's size wasn't varied for this case."], "doubts": ["Some of these results are doubtful; see the notes after them."], "reacting_bonds": {"site_and_mechanism": "SiH₃ goes to a surface Si atom and H to the other", "bonds_to_form": ["Si303–Si27", "H304–Si28"], "bonds_to_break": ["Si303–H304"]}, "outcome": "One saddle was found on the path.", "values": [{"quantity": "barrier", "definition": "The energy of the saddle less that of the adsorbed complex. The path itself starts 0.13 eV above the latter, and no barrier between those two was calculated. In rev-vdW-DF2, another of the path's saddles or minima gives a larger value, which is the one given.", "eV": {"r²SCAN+rVV10": 0.17, "HSE06-D3(BJ)": 0.15, "rev-vdW-DF2": 0.06, "RPBE": 0.22}, "agreement": "The slab's 3 methods with dispersion span 0.11 eV, or 65% of r²SCAN+rVV10's value.", "zero_point_term_to_add_eV": {"r²SCAN+rVV10": -0.03}}, {"quantity": "saddle's energy from the gas", "definition": "The energy of the saddle less that of the reactants apart. It's negative where the saddle lies below the gas's level.", "eV": {"r²SCAN+rVV10": -0.04, "HSE06-D3(BJ)": -0.18, "rev-vdW-DF2": -0.23, "RPBE": 0.39}, "agreement": "The slab's 3 methods with dispersion agree on the sign, and span 0.19 eV. RPBE, without dispersion, has the opposite sign to r²SCAN+rVV10.", "zero_point_term_to_add_eV": {"r²SCAN+rVV10": 0.0}}, {"quantity": "reverse barrier", "definition": "The energy of the saddle less that of the path's end.", "eV": {"r²SCAN+rVV10": 2.24, "HSE06-D3(BJ)": 2.28, "rev-vdW-DF2": 2.05, "RPBE": 2.09}, "agreement": "The slab's 3 methods with dispersion span 0.23 eV, or 10% of r²SCAN+rVV10's value.", "zero_point_term_to_add_eV": {"r²SCAN+rVV10": -0.06}}, {"quantity": "largest rise", "definition": "Each method's own largest rise from one state to a later one, between the reactants and the products, among the states that it calculated. In r²SCAN+rVV10 it's from the adsorbed complex to the saddle.", "eV": {"r²SCAN+rVV10": 0.17, "HSE06-D3(BJ)": 0.15, "rev-vdW-DF2": 0.06, "RPBE": 0.39}, "agreement": "The slab's 3 methods with dispersion span 0.11 eV, or 65% of r²SCAN+rVV10's value.", "zero_point_term_to_add_eV": {"r²SCAN+rVV10": -0.03}}, {"quantity": "adsorption energy", "definition": "The energy of the adsorbed complex less that of the reactants apart. It's negative where the gas binds, before it reacts. Only places near the reacting sites were searched.", "eV": {"r²SCAN+rVV10": -0.21, "HSE06-D3(BJ)": -0.33, "rev-vdW-DF2": -0.22, "RPBE": 0.18}, "agreement": "The slab's 3 methods with dispersion agree on the sign, and span 0.12 eV, or 57% of r²SCAN+rVV10's value. RPBE, without dispersion, has the opposite sign to r²SCAN+rVV10.", "zero_point_term_to_add_eV": {"r²SCAN+rVV10": 0.03}}, {"quantity": "reaction energy", "definition": "The energy of the path's end less that of the reactants apart. It's negative where the step releases energy. The product is the minimum in which this path ends, and may not be the lowest.", "eV": {"r²SCAN+rVV10": -2.29, "HSE06-D3(BJ)": -2.45, "rev-vdW-DF2": -2.28, "RPBE": -1.69}, "agreement": "The slab's 3 methods with dispersion agree on the sign, and span 0.17 eV, or 7% of r²SCAN+rVV10's value. RPBE, without dispersion, has the same sign as r²SCAN+rVV10.", "zero_point_term_to_add_eV": {"r²SCAN+rVV10": 0.07}}], "rate_constants": {"about": "log₁₀ of rates in s⁻¹ over one saddle at one site, by harmonic transition-state theory. Each takes its method's energies, and r²SCAN+rVV10's quantum vibrations of the atoms that the zero-point terms cover, with those under 50 cm⁻¹ raised to that. The spread is that of the methods with dispersion. It isn't the whole error, since tunnelling, other paths, anharmonic motion and the other atoms' entropy are left out. None is given where a barrier is too low for the theory, or from a molecule that the method binds by under 3kT. They haven't been checked against measurements, and aren't rates of growth or etching.", "tables": [{"of": "From the gas over the saddle. It's for a free site and an ideal gas at 1 Torr, and holds while adsorbed molecules mostly desorb again. None is given where they would mostly fill the site.", "rates": [{"celsius": 400, "log10_per_second": {"r²SCAN+rVV10": 2.6, "HSE06-D3(BJ)": 3.6, "rev-vdW-DF2": 4.0, "RPBE": -0.7}, "spread_in_decades": 1.4}, {"celsius": 600, "log10_per_second": {"r²SCAN+rVV10": 2.6, "HSE06-D3(BJ)": 3.4, "rev-vdW-DF2": 3.7, "RPBE": 0.1}, "spread_in_decades": 1.1}, {"celsius": 800, "log10_per_second": {"r²SCAN+rVV10": 2.7, "HSE06-D3(BJ)": 3.4, "rev-vdW-DF2": 3.6, "RPBE": 0.7}, "spread_in_decades": 0.9}, {"celsius": 1000, "log10_per_second": {"r²SCAN+rVV10": 2.8, "HSE06-D3(BJ)": 3.4, "rev-vdW-DF2": 3.6, "RPBE": 1.1}, "spread_in_decades": 0.8}]}, {"of": "From the adsorbed complex over the saddle. The molecule can desorb instead, so this doesn't rank gases by how readily they react. In rev-vdW-DF2 another saddle or minimum gives a larger rise, so there the step is probably slower.", "rates": [{"celsius": 400, "log10_per_second": {"r²SCAN+rVV10": 9.8, "HSE06-D3(BJ)": 9.9, "rev-vdW-DF2": null, "RPBE": null}}, {"celsius": 600, "log10_per_second": {"r²SCAN+rVV10": null, "HSE06-D3(BJ)": 10.1, "rev-vdW-DF2": null, "RPBE": null}}, {"celsius": 800, "log10_per_second": {"r²SCAN+rVV10": null, "HSE06-D3(BJ)": 10.2, "rev-vdW-DF2": null, "RPBE": null}}]}, {"of": "Backwards from the path's end over the saddle.", "rates": [{"celsius": 400, "log10_per_second": {"r²SCAN+rVV10": -3.7, "HSE06-D3(BJ)": -3.9, "rev-vdW-DF2": -2.2, "RPBE": -2.5}, "spread_in_decades": 1.7}, {"celsius": 600, "log10_per_second": {"r²SCAN+rVV10": 0.1, "HSE06-D3(BJ)": -0.1, "rev-vdW-DF2": 1.3, "RPBE": 1.1}, "spread_in_decades": 1.4}, {"celsius": 800, "log10_per_second": {"r²SCAN+rVV10": 2.5, "HSE06-D3(BJ)": 2.4, "rev-vdW-DF2": 3.4, "RPBE": 3.3}, "spread_in_decades": 1.0}, {"celsius": 1000, "log10_per_second": {"r²SCAN+rVV10": 4.2, "HSE06-D3(BJ)": 4.0, "rev-vdW-DF2": 4.9, "RPBE": 4.8}, "spread_in_decades": 0.9}]}]}, "notes": ["HSE06-D3(BJ)'s values are less sure, since the program warned of the path's start (dispersion reference change)."], "states": {"about": "All of these are r²SCAN+rVV10's, unless a key names another method. An atom's number is its place in the cell, and a bonded neighbour is any atom within about 1.3 times the sum of the covalent radii, which at a saddle can be a mere contact. Energies count from the surface before the step, with any arriving gas far away. An imaginary wavenumber is from DFT's curvature along a direction that the optimiser's model gave, so its size is a lower limit. Stiff vibrations are the harmonic ones above 1300 cm⁻¹, of the atoms around the reacting bonds alone. Bader's charges are left out where their basins were doubtful, and on a slab with covalent bonds between like atoms, where their signs can mislead. Löwdin's are on another scale, and are too positive by the electrons that their orbitals miss, as their mean shows. Atoms' moments are Hirshfeld's. A slab's gap and edges are those of the whole thin slab at its k-points, surface states and underside included, so they aren't the material's own. Those points omit Γ, so they can overstate even the slab's gap, and serve only to compare states. Where a molecule has no bound empty level, its LUMO is a state of its box. The dipole is the whole cell's, and is positive where its positive end is on top.", "in_order": [{"state": "the surface before the step", "is": "a minimum", "stiff_vibrations_per_cm": [2158, 2165], "bonded_neighbours_Å": {"Si27": "Si59 2.32, Si3 2.34, Si58 2.35", "Si28": "Si59 2.32, Si4 2.34, Si60 2.35"}, "loewdin_charges_e": {"Si27": 0.01, "Si28": 0.01, "mean of all atoms": 0.04}, "moments_muB": {"cell": -2.0, "Si27": -0.59, "Si28": -0.59}, "gap_eV": {"r²SCAN+rVV10": 1.11, "HSE06-D3(BJ)": 1.45}, "band_edges_from_the_vacuum_eV": {"r²SCAN+rVV10": {"highest_filled": -5.06, "lowest_empty": -3.95}, "HSE06-D3(BJ)": {"highest_filled": -5.25, "lowest_empty": -3.8}}, "dipole_e_Å": 0.43}, {"state": "the arriving gas", "is": "a molecule of SiH₄", "lengths_Å": {"Si303–H304": 1.48}, "stiff_vibrations_per_cm": [2237, 2242, 2243, 2244], "bonded_neighbours_Å": {"Si303": "H306 1.48, H305 1.48, H304 1.48, H307 1.48", "H304": "Si303 1.48"}, "loewdin_charges_e": {"Si303": 0.56, "H304": -0.08, "mean of all atoms": 0.05}, "homo_lumo_gap_eV": {"r²SCAN+rVV10": 8.81, "HSE06-D3(BJ)": 9.0}}, {"state": "the adsorbed complex", "is": "a minimum off the path, the lowest that was found with the gas whole, which may lie at another site", "energy_eV": -0.21, "lengths_Å": {"Si303–H304": 1.48, "Si303–Si27": 3.79, "Si303–H291": 3.16}, "stiff_vibrations_per_cm": [2160, 2166, 2220, 2223, 2229, 2235], "bonded_neighbours_Å": {"Si27": "Si59 2.32, Si3 2.34, Si58 2.35", "H291": "Si23 1.49", "Si303": "H304 1.48, H306 1.48, H305 1.48, H307 1.48", "H304": "Si303 1.48"}, "loewdin_charges_e": {"Si27": 0.01, "H291": -0.06, "Si303": 0.53, "H304": -0.08, "mean of all atoms": 0.04}, "moments_muB": {"cell": -2.0, "Si28": -0.57, "Si27": -0.56}, "gap_eV": {"r²SCAN+rVV10": 1.1, "HSE06-D3(BJ)": 1.44}, "dipole_e_Å": 0.44}, {"state": "the path's start", "is": "a minimum", "energy_eV": -0.08, "lengths_Å": {"Si303–Si27": 3.72, "H304–Si28": 1.79, "Si303–H304": 1.57}, "stiff_vibrations_per_cm": [1720, 2130, 2156, 2236, 2272, 2294], "bonded_neighbours_Å": {"Si27": "Si59 2.34, Si3 2.38, Si58 2.39", "Si28": "H304 1.79, Si59 2.32, Si4 2.34, Si60 2.36", "Si303": "H306 1.47, H305 1.47, H307 1.48, H304 1.57", "H304": "Si303 1.57, Si28 1.79"}, "loewdin_charges_e": {"Si27": -0.25, "Si28": 0.23, "Si303": 0.64, "H304": -0.1, "mean of all atoms": 0.04}, "gap_eV": {"r²SCAN+rVV10": 0.91, "HSE06-D3(BJ)": 1.31}, "dipole_e_Å": 0.63}, {"state": "the saddle", "is": "a saddle", "energy_eV": -0.04, "lengths_Å": {"Si303–Si27": 3.22, "H304–Si28": 1.72, "Si303–H304": 1.64}, "angles_deg": {"H304–Si303–Si27": 70, "Si303–H304–Si28": 145}, "imaginary_wavenumber_per_cm": 76, "stiff_vibrations_per_cm": [1490, 2138, 2158, 2188, 2232, 2273], "bonded_neighbours_Å": {"Si27": "Si59 2.32, Si3 2.36, Si58 2.40", "Si28": "H304 1.72, Si59 2.31, Si4 2.35, Si60 2.37", "Si303": "H306 1.47, H305 1.48, H307 1.49, H304 1.64", "H304": "Si303 1.64, Si28 1.72"}, "loewdin_charges_e": {"Si27": -0.2, "Si28": 0.2, "Si303": 0.57, "H304": -0.09, "mean of all atoms": 0.04}, "gap_eV": {"r²SCAN+rVV10": 1.11, "HSE06-D3(BJ)": 1.46}, "dipole_e_Å": 0.5}, {"state": "the path's end", "is": "a minimum", "energy_eV": -2.29, "lengths_Å": {"Si303–Si27": 2.35, "H304–Si28": 1.5, "Si303–H304": 3.51}, "stiff_vibrations_per_cm": [2142, 2157, 2164, 2190, 2205, 2223], "bonded_neighbours_Å": {"Si27": "Si59 2.35, Si3 2.35, Si303 2.35, Si58 2.38", "Si28": "H304 1.50, Si59 2.34, Si4 2.36, Si60 2.37", "Si303": "H307 1.48, H306 1.49, H305 1.49, Si27 2.35", "H304": "Si28 1.50"}, "loewdin_charges_e": {"Si27": -0.02, "Si28": 0.13, "Si303": 0.4, "H304": -0.05, "mean of all atoms": 0.04}, "gap_eV": {"r²SCAN+rVV10": 1.97, "HSE06-D3(BJ)": 2.43}, "dipole_e_Å": 0.42}]}, "structures": {"about": "Positions in Å of the reacting groups and the atoms that hold them, with the vacuum along +z. The slab is periodic in its plane, so two bonded atoms may be printed a cell apart. The minima and saddles are r²SCAN+rVV10's.", "the path's start": "Si3 8.34 15.30 14.93; Si4 10.75 15.44 14.97; Si27 7.78 13.20 13.97; Si28 11.39 13.70 13.55; Si58 5.86 13.47 12.56; Si59 9.44 13.40 12.33; Si60 13.49 13.44 12.49; Si303 10.60 11.88 16.00; H304 11.02 12.24 14.52; H305 9.98 13.07 16.61; H306 9.72 10.71 15.94; H307 11.92 11.59 16.60", "the saddle": "Si3 8.37 15.34 14.94; Si4 10.77 15.44 14.97; Si27 7.86 13.27 13.91; Si28 11.38 13.65 13.58; Si58 5.86 13.45 12.58; Si59 9.49 13.43 12.27; Si60 13.48 13.43 12.51; Si303 10.00 11.94 15.91; H304 10.72 12.35 14.50; H305 9.46 13.07 16.69; H306 9.19 10.71 15.90; H307 11.33 11.61 16.51", "the path's end": "Si3 8.40 15.47 14.96; Si4 10.81 15.42 15.00; Si27 7.77 13.52 13.81; Si28 11.47 13.50 13.78; Si58 5.78 13.46 12.53; Si59 9.61 13.39 12.36; Si60 13.45 13.49 12.50; Si303 8.10 12.05 15.62; H304 11.47 12.29 14.67; H305 8.61 12.89 16.74; H306 6.85 11.39 16.07; H307 9.14 11.03 15.33"}, "notes_on_the_results": {"doubts": ["The total spin changes between the reactants apart and the path's start. The crossing between the spin states wasn't calculated, and may lie higher or slow the step."]}, "run_times": ["relaxations with the learned potential PET-MAD and D3(BJ) (302 atoms): 51 s on 8 vCPUs (AMD EPYC).", "r²SCAN+rVV10 relaxation in our DFT code, with the learned potential PET-MAD choosing the steps, 2 runs (302 atoms): 612 to 679 s each on 16 vCPUs (AMD EPYC).", "a run of our DFT code that needed more memory, 15 runs (302 to 307 atoms): 257 to 961 s each on 16 vCPUs (AMD EPYC, Intel Xeon).", "r²SCAN+rVV10 single point in our DFT code, with a search for lower electronic states, 6 runs (302 to 307 atoms): 292 to 692 s each on 32 vCPUs (AMD EPYC, Intel Xeon).", "r²SCAN+rVV10 single point in our DFT code, with a search for lower electronic states, 3 runs (302 to 307 atoms): 602 to 1,069 s each on 16 vCPUs (AMD EPYC).", "search for the step's paths with the learned potential PET-MAD and D3(BJ) (307 atoms): 3,873 s on 16 vCPUs (Intel Xeon).", "r²SCAN+rVV10 relaxation in our DFT code, with the learned potential PET-MAD choosing the steps, 4 runs (302 to 307 atoms): 467 to 745 s each on 32 vCPUs (AMD EPYC, Intel Xeon).", "r²SCAN+rVV10 relaxation of a molecule in our DFT code, with the learned potential PET-MAD choosing the steps (5 atoms): 19 s on 8 vCPUs (AMD EPYC).", "r²SCAN+rVV10 single point of a molecule in our DFT code, with a search for lower electronic states (5 atoms): 20 s on 8 vCPUs (AMD EPYC).", "r²SCAN+rVV10 search for saddles and their ends in our DFT code, with the learned potential PET-MAD choosing the steps (307 atoms): 2,448 s on 32 vCPUs (AMD EPYC).", "rev-vdW-DF2 single point of a molecule in our DFT code, with a search for lower electronic states (5 atoms): 10 s on 8 vCPUs (AMD EPYC).", "RPBE single point of a molecule in our DFT code, with a search for lower electronic states (5 atoms): 6 s on 8 vCPUs (AMD EPYC).", "HSE06-D3(BJ) single point of a molecule in our DFT code, with a search for lower electronic states (5 atoms): 15 s on 8 vCPUs (AMD EPYC).", "rev-vdW-DF2 single point in our DFT code, with a search for lower electronic states (302 atoms): 524 s on 32 vCPUs (AMD EPYC).", "RPBE single point in our DFT code, with a search for lower electronic states (302 atoms): 738 s on 16 vCPUs (AMD EPYC).", "HSE06-D3(BJ) single point in our DFT code, with a search for lower electronic states (302 atoms): 44 s on one H200.", "rev-vdW-DF2 single points on 4 structures in our DFT code, with a search for lower electronic states (307 atoms): 710 s on 32 vCPUs (AMD EPYC).", "RPBE single points on 4 structures in our DFT code, with a search for lower electronic states (307 atoms): 1,532 s on 16 vCPUs (AMD EPYC).", "HSE06-D3(BJ) single points on 4 structures in our DFT code, with a search for lower electronic states (307 atoms): 209 s on one H100.", "r²SCAN+rVV10 force constants by finite differences in our DFT code, 2 runs (302 to 307 atoms): 2,759 to 5,749 s each on 32 vCPUs (AMD EPYC, Intel Xeon).", "r²SCAN+rVV10 force constants by finite differences in our DFT code, 3 runs (307 atoms): 3,328 to 5,202 s each on 16 vCPUs (AMD EPYC, Intel Xeon).", "r²SCAN+rVV10 force constants by finite differences in our DFT code (5 atoms): 48 s on 8 vCPUs (AMD EPYC)."]}